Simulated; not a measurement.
{"formula": "CsScGe2Br8", "space_group": "P-3", "property": "orbital make-up of the electronic states", "method": {"name": "r²SCAN+rVV10, with Löwdin's projections of the states", "program": "our DFT code", "known_error": "In our tests on 61 crystals, our DFT code and VASP agreed within 0.05 eV on a centre and 1 point on a share nine times in ten, but another choice of orbitals often changes a share by 10 to 60% of itself, and typically moves a centre by 0.1 eV, or by 0.3 for an early metal's d and 0.7 for a metal's p."}, "notes": ["Our DFT code projects the states on free atoms' orbitals, made orthogonal by Löwdin's method, and our own script averages over energy, so counts and shares are approximate.", "A shell's centre is the mean energy of the middle 80% of its filled states, over all its element's atoms, and its marks are the means around their 10% and 90% points. Its count includes its share of the bonds, so a formally empty shell has one too.", "Energies are from the valence-band top, and states are counted down to −17 eV. A shell may have gaps between its marks, so its centre is a mean and needn't be a level. Weight in a distant band can pull a mark far out, and the centre too.", "The shares of the highest filled and the lowest empty state are means over any states that are degenerate with them. Those within 0.3 eV can differ, since a flatter band nearby can outweigh that state.", "The rest of the states lies in shells that aren't named, such as most elements' outer s, or in no orbital, as between the atoms. Most metals' empty p shells aren't projected on, so their neighbours' counts and shares take in part of that weight.", "The empty d shell of Cs isn't projected on, so the other atoms' shares take in part of that weight.", "The d shell of Sc is wide enough to take in part of the neighbours' states, so its weight in the filled states can be too high.", "These states are calculated without spin–orbit coupling, which would split Br 4p and Cs 5p.", "The remaining notes are on the crystal's structure and ground state.", "The gap of a halide in r²SCAN+rVV10 is typically 25 to 35% too narrow, by our tests."], "values": {"filled_shells": {"Cs 5p": {"electrons_per_atom": 6.0, "centre_eV": -7.02, "lower_mark_eV": -7.1, "upper_mark_eV": -7.0}, "Sc 3d": {"electrons_per_atom": 1.6, "centre_eV": null, "lower_mark_eV": null, "upper_mark_eV": -1.1}, "Ge 4s": {"electrons_per_atom": 1.9, "centre_eV": -5.99, "lower_mark_eV": -9.1, "upper_mark_eV": -0.3}, "Ge 4p": {"electrons_per_atom": 1.6, "centre_eV": null, "lower_mark_eV": null, "upper_mark_eV": -1.2}, "Br 4p": {"electrons_per_atom": 5.4, "centre_eV": -1.99, "lower_mark_eV": -3.6, "upper_mark_eV": -0.8}}, "shares_within_0.3_eV_of_the_valence_band_top_percent": {"Br 4p": 74, "Ge 4s": 19, "Ge 4p": 5, "Sc 3d": 1, "the rest": 1}, "shares_within_0.3_eV_of_the_conduction_band_bottom_percent": {"Sc 3d": 70, "Ge 4p": 19, "Br 4p": 8, "the rest": 4}, "shares_of_the_highest_filled_state_percent": {"Br 4p": 75, "Ge 4s": 17, "Ge 4p": 5, "Sc 3d": 1, "the rest": 1}, "shares_of_the_lowest_empty_state_percent": {"Sc 3d": 60, "Ge 4p": 27, "Br 4p": 9, "the rest": 4}}, "structure": {"cell": {"a": 7.034, "c": 9.008}, "sites": [["Cs", "1a", 0, 0, 0], ["Sc", "1b", 0, 0, 0.5], ["Ge", "2d", "1/3", "2/3", 0.3317], ["Br", "2d", "1/3", "2/3", 0.0628], ["Br", "6g", 0.0648, 0.3343, 0.669]], "relaxed_in": "r²SCAN+rVV10", "starting_structure": "a calculated one from the Alexandria database"}, "ground_state": {"method": "r²SCAN+rVV10", "program": "our DFT code", "energy_above_hull_meV_per_atom": 34, "magnetic_order": "none"}, "notes_on_the_results": {"notes": ["Part of Sc 3d lies far down, among the s bands, which pull its lower mark down to −9.7 eV, and can pull its centre too, which comes out at −2.67 eV, so neither is given as a value.", "Part of Ge 4p lies far down, among the s bands, which pull its lower mark down to −13.0 eV, and can pull its centre too, which comes out at −3.76 eV, so neither is given as a value.", "The highest energy at which Cs 5p holds most of the states is −6.90 eV, and the next band begins 3.05 eV above that."]}, "run_times": {"this_property": ["Our DFT code, r²SCAN+rVV10 single point with density of states (12 atoms, 48 k-points, 486-point k-mesh for the density of states): 28 s on 16 vCPUs (Intel Xeon)."]}}